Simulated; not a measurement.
{"formula": "SrIrVO6", "space_group": "C2", "property": "electric field gradients and quadrupole couplings", "method": {"name": "r²SCAN", "program": "dft", "known_error": "These runs use the DFT code's usual PAW data, as the ground state did."}, "notes": ["The gradients are for atoms at rest. Vzz is the tensor's principal value of largest size. A coupling is the size of eQVzz/h, for the isotope's tabulated quadrupole moment Q (Stone, IAEA, INDC(NDS)-0833, 2021). A site's number counts its element's sites in the structure's order.", "Spin–orbit coupling is left out, which can move the gradients at and beside Ir. In our tests it moved some heavy elements' by next to nothing, and Bi's in Bi₂Se₃ by over half.", "The gradients are those of the magnetic state, whose order, uneven filling of the orbitals or slight distortion can give a site a gradient or an asymmetry that the structure's symmetry forbids. Where it makes a site's atoms differ, the largest is given. An NQR line leaves out the hyperfine field of that order, which would split it.", "The gradient at Ir depends on how its open d shell is filled, which spin–orbit coupling, left out here, can change. In our tests on four salts of Fe with nearly degenerate d orbitals, the splittings were mostly 1.6 to 3 times too large.", "The remaining notes are on the crystal's structure and ground state.", "The magnetic orders were compared without spin–orbit coupling, which is strong on Ir, and can change which is lowest.", "r²SCAN can choose the wrong magnetic order, or give one to a crystal that really has none."], "caution": "Some of these results are doubtful; see the notes after them.", "values": {"sites": {"Sr1": {"Vzz_1e21_V_per_m2": 2.82, "asymmetry": 0.87, "isotope": "87Sr", "quadrupole_coupling_size_MHz": 20.8, "highest_NQR_line_MHz": 3.25}, "Sr2": {"Vzz_1e21_V_per_m2": -2.92, "asymmetry": 0.44, "isotope": "87Sr", "quadrupole_coupling_size_MHz": 21.5, "highest_NQR_line_MHz": 3.53}, "Ir": {"Vzz_1e21_V_per_m2": 6.54, "asymmetry": 0.6, "Vzz_axis": "at 50° to its shortest bond (to O)", "isotope": "191Ir", "quadrupole_coupling_size_MHz": 129, "highest_NQR_line_MHz": 68.2}, "V": {"Vzz_1e21_V_per_m2": 4.26, "asymmetry": 0.53, "isotope": "51V", "quadrupole_coupling_size_MHz": 5.36, "highest_NQR_line_MHz": 1.12}, "O1": {"Vzz_1e21_V_per_m2": 4.71, "asymmetry": 0.28, "isotope": "17O", "quadrupole_coupling_size_MHz": 2.91, "highest_NQR_line_MHz": 0.861}, "O2": {"Vzz_1e21_V_per_m2": 8.75, "asymmetry": 0.23, "isotope": "17O", "quadrupole_coupling_size_MHz": 5.42, "highest_NQR_line_MHz": 1.61}, "O3": {"Vzz_1e21_V_per_m2": 4.66, "asymmetry": 0.11, "isotope": "17O", "quadrupole_coupling_size_MHz": 2.88, "highest_NQR_line_MHz": 0.862}, "O4": {"Vzz_1e21_V_per_m2": 5.81, "asymmetry": 0.14, "isotope": "17O", "quadrupole_coupling_size_MHz": 3.6, "highest_NQR_line_MHz": 1.08}, "O5": {"Vzz_1e21_V_per_m2": 4.92, "asymmetry": 0.16, "isotope": "17O", "quadrupole_coupling_size_MHz": 3.04, "highest_NQR_line_MHz": 0.908}, "O6": {"Vzz_1e21_V_per_m2": 4.25, "asymmetry": 0.28, "isotope": "17O", "quadrupole_coupling_size_MHz": 2.63, "highest_NQR_line_MHz": 0.778}}}, "structure": {"cell": {"a": 11.584, "b": 8.758, "c": 5.18, "beta": 114.58}, "sites": [["Sr", "2a", 0, 0, 0], ["Sr", "2b", 0, 0.4171, 0.5], ["Ir", "4c", 0.2466, 0.7893, 0.7307], ["V", "4c", 0.2274, 0.6322, 0.2111], ["O", "4c", 0.1475, 0.7795, 0.2961], ["O", "4c", 0.1479, 0.2468, 0.8754], ["O", "4c", 0.1501, 0.1616, 0.3927], ["O", "4c", 0.1503, 0.6294, 0.8235], ["O", "4c", 0.1521, 0.471, 0.2846], ["O", "4c", 0.1519, 0.9497, 0.7791]], "relaxed_in": "r²SCAN", "starting_structure": "a calculated one from the Alexandria database"}, "ground_state": {"method": "r²SCAN", "program": "dft", "energy_above_hull_meV_per_atom": 115, "magnetic_order": "antiferromagnetic"}, "notes_on_the_results": {"notes": ["By Löwdin's projections in the DFT code, Ir's d orbitals hold 6.75 electrons, and dxy + dx²−y² − (dxz + dyz)/2 − dz² is +0.07, with z along the axis of Vzz. These counts move charge from anions to cations, so they compare only between sites with like neighbours, and to about 0.03 electron. A positive imbalance makes Vzz more positive, but uneven p orbitals, which aren't counted, often outweigh it.", "The gradient at Ir is less sure than the known error says.", "Where the asymmetry is near 1, Vzz's sign and axis say little.", "The remaining notes are on the crystal's structure and ground state.", "The crystal's relaxation began in space group P312 with 9 atoms in the primitive cell, and didn't keep that symmetry.", "The pattern of the opposed spins is in doubt, since the order that was lowest in rougher runs seems to lack a change of structure by which the ground state gained.", "Against the structure on which the magnetic orders were first compared, the lowest one's relaxation strains the crystal by up to 2.0% and shifts atoms by up to 0.38 Å.", "Without a U, the gap in r²SCAN of a compound with moments on an open d shell can be several times too narrow.", "We don't give the band gap with spin–orbit coupling, which is in doubt."]}, "run_times": {"this_property": ["r²SCAN single point with electric field gradients (36 atoms, 128 k-points, spin-polarised): 2.4 min on 16 vCPUs (Intel Xeon).", "r²SCAN single point (36 atoms, 128 k-points, spin-polarised): 3.0 min on 16 vCPUs (AMD EPYC).", "Together these used 86 vCPU-minutes."]}}